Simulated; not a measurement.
{"material": "amorphous Al₃₉Ta₃₆Ti₂₅ oxide", "nominal_atomic_percent": {"Al": 13.07, "O": 66.5, "Ta": 12.06, "Ti": 8.38}, "how_its_cells_were_made": "The learned potential PET-MAD-S 1.6 cooled 6 melts of about 100 atoms (starting temperature 3400 to 4400 K) at 75 to 97 K/ps, with its pressure corrected to DFT's, to 45% of their starting temperature, and then to 300 K in a few ps. VASP, in r²SCAN+rVV10 without spin, then relaxed each glass's atoms and volume at 0 K. Springs kept the hot anions from pairing. So fast a quench leaves more disorder than a real glass has, and the composition may really crystallise or unmix.", "cell": "Number 2 of 6. One cell's values scatter about the glass's.", "atoms_in_the_cell": {"Al": 12, "O": 66, "Ta": 12, "Ti": 9}, "structure": {"method": "A learned potential's quench, last relaxed in r²SCAN+rVV10 by our DFT code.", "cubic_cell_side_angstrom": 10.545, "positions_angstrom": {"Al": [[4.89, 6.29, 5.82], [9.0, 6.27, 2.88], [4.79, 1.57, 4.02], [1.57, 2.62, 7.91], [9.03, 8.03, 0.16], [6.81, 2.01, 1.51], [3.32, 0.41, 1.96], [5.7, 9.0, 7.13], [0.82, 7.52, 6.17], [3.89, 7.91, 9.48], [4.82, 3.37, 6.68], [2.27, 5.12, 6.91]], "O": [[4.05, 5.03, 6.78], [0.55, 1.1, 7.89], [9.12, 7.63, 1.83], [9.15, 7.23, 9.0], [8.88, 1.36, 4.61], [8.62, 2.34, 1.94], [7.44, 3.98, 3.87], [4.56, 8.06, 5.82], [4.03, 0.61, 0.4], [8.69, 9.04, 4.17], [9.52, 4.62, 2.29], [8.65, 3.01, 9.84], [5.04, 2.76, 8.34], [3.05, 7.77, 3.44], [3.03, 9.31, 8.91], [5.41, 10.44, 8.1], [0.47, 2.86, 3.34], [2.51, 4.48, 3.88], [1.09, 1.05, 5.0], [8.3, 5.32, 7.63], [0.13, 8.79, 10.35], [1.77, 3.46, 6.29], [2.89, 1.43, 8.35], [6.92, 0.49, 2.42], [3.08, 1.85, 3.04], [6.67, 3.81, 1.0], [1.98, 5.83, 1.55], [4.61, 8.25, 0.47], [8.1, 6.47, 4.47], [0.15, 6.48, 3.68], [3.01, 6.41, 9.61], [4.77, 5.83, 1.73], [3.94, 2.49, 5.35], [10.37, 1.4, 0.03], [3.03, 10.1, 6.19], [0.82, 8.82, 7.5], [5.24, 5.44, 4.33], [0.8, 6.09, 7.52], [6.17, 5.26, 9.2], [2.11, 4.2, 8.66], [7.56, 8.48, 7.58], [10.01, 5.18, 10.3], [6.43, 8.48, 2.66], [1.78, 10.25, 1.64], [5.3, 7.69, 8.36], [2.15, 6.45, 5.59], [9.96, 10.43, 2.74], [9.58, 7.55, 6.33], [7.21, 5.93, 2.21], [6.67, 9.53, 5.68], [9.35, 4.08, 5.41], [6.18, 1.42, 5.1], [6.2, 1.76, 10.32], [6.44, 3.84, 6.29], [10.35, 3.38, 8.06], [9.34, 10.11, 6.3], [4.07, 3.81, 0.15], [1.19, 3.49, 0.56], [5.5, 2.65, 2.76], [4.18, 10.35, 3.55], [7.21, 7.46, 10.39], [1.09, 8.87, 4.88], [8.56, 9.76, 0.72], [8.0, 1.72, 7.34], [9.0, 10.32, 8.88], [6.58, 6.52, 6.43]], "Ta": [[2.55, 4.83, 10.51], [5.95, 7.31, 1.35], [9.33, 1.64, 8.63], [5.89, 4.62, 2.75], [1.92, 6.22, 3.39], [2.09, 2.71, 4.44], [9.99, 5.2, 8.44], [9.19, 3.08, 3.79], [9.87, 3.45, 0.78], [0.07, 10.29, 0.91], [10.36, 10.26, 4.66], [7.1, 6.73, 8.5]], "Ti": [[7.95, 9.61, 2.46], [7.97, 8.0, 5.53], [4.65, 1.01, 9.28], [9.55, 8.91, 7.9], [2.15, 10.29, 7.75], [7.64, 4.9, 5.62], [5.76, 3.6, 9.93], [7.54, 0.69, 5.85], [3.4, 9.06, 4.69]]}}, "density": {"method": "The volume that VASP's r²SCAN+rVV10 gave after the learned potential's quench.", "known_error": "It was 4% from the measured density (root mean square) in 45 oxide glasses and dense films.", "g_per_cm3": 5.64}, "thermal_conductivity": {"method": "Calculated by the harmonic theory of Allen and Feldman, in r²SCAN+rVV10 without spin, by our plane-wave PAW DFT code. That relaxed the cell's atoms again at its volume, to 0.003 eV/Å, and found its force constants by perturbation theory, at 500 eV and Γ. They were interpolated to 4×4×4 wavevectors, with the long-ranged forces of the Born charges. A mode's diffusivity sums its couplings to the others by the heat flux, and we gave that sum's delta function a Gaussian's standard deviation of 1.3 meV, which is four spacings of the lower half of the modes. The modes have Bose–Einstein statistics, and the structure is frozen at every temperature. Anharmonicity, the long free paths of sound waves, any electrons' heat and a film's interfaces are left out.", "known_error": "It usually reads low, and it failed its check on films. For about 55 bulk oxide glasses at room temperature, it gave a median 0.8 of the measured value, and 0.65 to 1.1 for eight in ten. About a quarter of those were measured as diffusivities, which we multiplied by our own heat capacities. For 19 oxide and nitride films the median was 0.8 too, but that range was 0.5 to 1.6, and it predicted the changes between one laboratory's films no better than assuming none. In–Zn and In–Ga–Zn oxides read 0.45 to 0.75, and no oxide of Hf or Zr could be checked. Other temperatures are nearly unchecked, and the cold values can be much lower still, as Si₃N₄'s was at 100 K.", "cautions": ["Some of these results are doubtful; see the notes after them."], "at_300_k_w_per_m_k": 0.927, "along_x_y_and_z_at_300_k_w_per_m_k": [0.829, 0.977, 0.974], "by_temperature_w_per_m_k": {"100 K": 0.399, "150 K": 0.593, "200 K": 0.739, "250 K": 0.847, "300 K": 0.927, "400 K": 1.03, "500 K": 1.09, "600 K": 1.13}, "notes_on_the_results": {"cautions": ["In this cell, some interpolated modes away from Γ are imaginary, and are left out."]}}, "dielectric_response": {"method": "Perturbation theory in r²SCAN+rVV10 by our DFT code, on a shifted 2×2×2 mesh, with the ions' part from the harmonic modes at Γ. One soft mode can dominate that part in a cell.", "known_error": "These weren't themselves checked against measurements. In 356 oxide cells both constants were a median 2% above those of a method in VASP, whose static constant erred by about 25% against measured oxides. That one was 1.6 to 1.8 times too high for five of nine films with much La or Zr, and only 0.4 to 0.6 of the four highest measured constants, those of Nb₂O₅, SrTa₂O₆, LaLuO₃ and a bismuth borate.", "electronic_dielectric_constant": 4.2, "static_dielectric_constant": 16.2, "mean_born_charges_e": {"Al": 3.3, "O": -2.3, "Ta": 5.83, "Ti": 4.69}}, "run_times": ["r²SCAN+rVV10 relaxation, perturbation theory with a field and Allen–Feldman sums in our DFT code (99 atoms): 500 s on 16 vCPUs (AMD EPYC)."]}